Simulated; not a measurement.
{"formula": "CoO", "space_group": "R-3m", "property": "the optical frequencies, with the atoms that move in each", "method": {"name": "lattice dynamics at Γ, starting from the crystal as relaxed in rVV10", "program": "VASP 6.6.1", "run_in": "rVV10", "as_run": ["VASP calculated the vibrations at Γ from displacements in rVV10, for the relaxed crystal, in its magnetic order."], "in_general": "The harmonic frequencies at the zone centre of the primitive cell are calculated in the ground state's own method and magnetic order, for a metal or an insulator. They leave out the longitudinal shift, anharmonicity and the rest of the zone, so they can't show that a crystal is stable. Against 15 or more crystals' measurements, r²SCAN's and HSE06's highest frequency was typically 2 or 3% off, more if soft. Our DFT code gives the force constants, or VASP the forces on displaced atoms, from which our own scripts take them. The scripts impose the crystal's symmetry and the acoustic sum rule, and find the modes.", "caveats": ["The ground state's runs didn't search the filling of the open d or f shell, so a state of lower energy, perhaps with a gap, may have been missed."]}, "notes": ["VASP calculated the vibrations at Γ from displacements in rVV10, for the relaxed crystal, in its magnetic order."], "structure": {"cell": {"a": 2.855, "c": 8.025}, "sites": [["Co", "3a", 0, 0, 0], ["O", "3b", 0, 0, 0.5]], "relaxed_in": "rVV10", "starting_structure": "a measured one from the Crystallography Open Database"}, "values": {"lowest_optical_vibration_at_Γ_in_cm⁻¹": 334, "highest_vibration_at_Γ_without_the_longitudinal_shift_in_cm⁻¹": 363}, "notes_on_the_results": {"notes": ["Optical vibrations at Γ in cm⁻¹, each with the element that has the largest share of its kinetic energy: 334 (×2, 79% O), 363 (79% O).", "Each element's frequency in cm⁻¹, if one of its atoms moved in every primitive cell, all in step, with the other atoms held, as a root mean square over sites and directions: Co 159 and O 305. That leaves out the forces between an atom and its own copies, the nearest 2.9 Å away, so an atom that moved alone could be far faster. The root mean square of all the frequencies at Γ, with the three acoustic ones as zero, is 243 cm⁻¹."]}, "run_times": {"this_calculation": ["VASP, rVV10 forces in one displaced cell for Γ phonons, 2 runs (4 atoms, 5,776 k-points, spin-polarised): 9.4 to 12 min each on 16 vCPUs."]}}